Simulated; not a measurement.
{"formula": "C14H28CoN2O12", "space_group": "P-1", "property": "magnetic ground state among collinear orders", "method": {"name": "r²SCAN+U+rVV10 (U = 2.3 eV on Co)", "program": "dft", "known_error": "On oxides and halides with a U in our tests, it told rightly whether a magnet has a net moment or is an antiferromagnet in 158 of 184, missed measured ordered moments by 0.3 μB on average, and gave an order to 10 of 11 that really have none. Its competing phases and elements may have used any of our builds. Put on one zero, their energies agreed within 0.13 meV per atom in nine of ten, but about one magnetic run in fifty ended in another state."}, "notes": ["The moments are spins alone, and a site's is that within a sphere whose radius is about 0.4 of its atom's shortest bond.", "In our tests on oxides, the gap in r²SCAN with a U missed measured ones by 0.5 eV on average, and was about as often too wide as too narrow."], "caution": "Some of these results are doubtful; see the notes after them.", "structure": {"cell": {"a": 6.895, "b": 7.242, "c": 11.444, "alpha": 82.96, "beta": 79.89, "gamma": 60.25}, "sites": [["N", "2i", 0.2194, 0.7259, 0.5656], ["H", "2i", 0.0232, 0.2743, 0.5167], ["H", "2i", 0.0577, 0.4643, 0.7467], ["H", "2i", 0.1011, 0.6546, 0.6915], ["H", "2i", 0.1414, 0.6513, 0.878], ["H", "2i", 0.2465, 0.5591, 0.9957], ["H", "2i", 0.2059, 0.133, 0.8475], ["H", "2i", 0.2139, 0.3059, 0.1354], ["H", "2i", 0.2776, 0.1591, 0.9697], ["H", "2i", 0.3216, 0.315, 0.3536], ["H", "2i", 0.4099, 0.877, 0.7103], ["H", "2i", 0.4499, 0.8736, 0.2583], ["H", "2i", 0.3584, 0.1834, 0.5648], ["H", "2i", 0.4699, 0.1946, 0.0781], ["H", "2i", 0.4832, 0.607, 0.727], ["Co", "1a", 0, 0, 0], ["C", "2i", 0.0771, 0.8368, 0.254], ["C", "2i", 0.123, 0.7494, 0.4697], ["C", "2i", 0.1978, 0.8045, 0.3573], ["C", "2i", 0.3869, 0.8314, 0.3451], ["C", "2i", 0.4024, 0.7505, 0.5545], ["C", "2i", 0.4912, 0.8014, 0.4439], ["C", "2i", 0.5012, 0.7263, 0.6652], ["O", "2i", 0.034, 0.6031, 0.7645], ["O", "2i", 0.1326, 0.9183, 0.1598], ["O", "2i", 0.0757, 0.2165, 0.7309], ["O", "2i", 0.1941, 0.6861, 0.9423], ["O", "2i", 0.2664, 0.059, 0.9228], ["O", "2i", 0.317, 0.3, 0.0629]], "relaxed_in": "r²SCAN+U+rVV10 (U = 2.3 eV on Co)", "starting_structure": "a measured one from the Crystallography Open Database"}, "values": {"magnetic_order": "ferromagnetic", "kind_of_order_is_decided_in_this_method": false, "net_moment_μB_per_formula_unit": 3.0, "magnetisation_T": 0.072, "site_moments_μB": {"Co": 2.65}}, "ground_state": {"method": "r²SCAN+U+rVV10", "program": "dft", "energy_above_hull_meV_per_atom": 95}, "notes_on_the_results": {"notes": ["The lowest orders that were compared lie within 1 meV per magnetic atom of each other, so in this method the crystal would order only below about 10 K, if at all, unless other pairs of spins couple more strongly.", "Its volume ends 8% smaller than in the measured structure from which it began. The calculation leaves out thermal and zero-point expansion.", "The lowest calculated mixture of competing phases rests on the fitted energy of Co, with which that metal's compounds are usually off by 0.1 eV for each of its atoms, and seldom by over 0.3. Alloys and other metal-rich compounds of Co are left out in r²SCAN+U+rVV10, and one of them might lower the mixture.", "The magnetic order is undecided, since the lowest states are too close to rank with confidence. One of them has opposed spins and no net moment, and the values are for another.", "This is the lowest state found from 13 collinear starts. With the full k-points, and relaxed only where that promised a gain, the best other state, in which the share of Co–Co pairs that are opposed is all at 6.90 Å, all at 7.10 Å and none at 11.44 Å, lies within 0.1 meV per Co of it.", "The electrons with a U may settle in several states, and this is the lowest that a search found in this cell."]}}